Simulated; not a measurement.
{"material": "amorphous SiO₂/largely crystalline HfO₂ with an oxide layer of 75% Zr and 25% P", "family": "dipole layers between amorphous silica and largely crystalline hafnia", "design": {"dopant": "P", "codopant": "Zr", "share": 75}, "added_cations_1e14_per_cm2": {"P": 1.81, "Zr": 5.44}, "method": "Learned potentials made this structure. NEP89 quenched the two films, and PET-MAD relaxed them, and then, with every mass set to 25 u, melted the middle of the stack at 5000 K, held it at 3200 K for 4.5 ps, cooled it to 1400 K in 9 ps and then to 100 K, and relaxed it. r²SCAN at 500 eV (PAW, Γ point, dipole correction) then relaxed it for up to 12 steps, towards 0.12 eV/Å. Atoms tagged 0 stayed where the potentials put them, and those tagged 2 moved as one body. The undoped stacks' and crystalline oxides' values were calculated beforehand in the DFT code, with the same PAW files. A threshold shift is the vacuum step of a blank, which is the same stack with a layer of HfO₂, less this stack's. In trials with P alone, no chain of bonds joined the silica to the hafnia in 3 of 16 cells. The shift of such a cell is that of two separate faces with the oxide between them, and not of a bonded gate stack.", "check_against_measurements": "This method missed its check: for six elements, differences between mean shifts were 0.32 V off, where 0.25 was allowed and predicting no change gives 0.44. That supports a large change's direction, and not its size. The other quantities are unchecked. No measured shift was compared for P. No measured shift was compared for Zr.", "limits": "There is no silicon channel, gate metal or fixed charge, and the layer was put at the interface by hand. The potentials have no explicit long-range electrostatics. PET-MAD's energies favour large dipoles more than r²SCAN's do, so it probably exaggerates differences between layers. The slab's free faces can set its gap. The melt's height is fixed by an assumed volume for each oxide, which the added thickness mostly repeats.", "note": "This is one small glass. Its step scatters from glass to glass by 0.6 to 1.2 V, depending on the layer, so only the mean of many is a prediction. A state's shares are as the DFT code divides it among the atoms, and another division would give other shares.", "zero_of_the_shifts": "The blank only adds HfO₂ to HfO₂, which should shift nothing, yet its vacuum step lies 0.26 ± 0.05 V from that of the stack with no layer, for an unknown cause. So the zero of these shifts is unsure by about that much, and those from the blank were mostly more negative than the measured ones. This layer's mean shift is negative from the blank and positive from the stack with no layer, so the calculation doesn't show which way it moves a threshold.", "threshold_shift_of_all_cells_V": {"mean": -0.114, "standard_error": 0.075, "cells": 125, "mean_from_the_stack_with_no_layer": 0.138}, "r2SCAN": {"vacuum_step_hafnia_less_silica_eV": -1.54, "slab_gap_eV": 4.061, "highest_filled_state_shares": {"O": 0.95, "Si": 0.02, "Hf": 0.0, "Zr": 0.03, "P": 0.0}, "lowest_empty_state_shares": {"O": 0.4, "Si": 0.0, "Hf": 0.6, "Zr": 0.0, "P": 0.0}, "threshold_shift_V": 0.534, "largest_force_left_eV_per_angstrom": 0.12, "dopants": {"P": {"effective_coordination_number": 3.93, "oxygen_bond_angstrom": 1.548, "share_of_its_oxygens_on_Si": 0.12, "share_of_its_oxygens_on_Hf": 0.25}, "Zr": {"effective_coordination_number": 4.68, "oxygen_bond_angstrom": 2.058, "share_of_its_oxygens_on_Si": 0.34, "share_of_its_oxygens_on_Hf": 0.45}}, "Si_O_Si_bridges": 43, "oxygens_on_one_Si": 10, "O_O_bonds": 0}, "structure_from_the_learned_potentials": {"cell_angstrom": [10.5, 10.5, 30.0], "elements": "O Si O Si O O O O O O Si O Si O O O O Si O Si O O O Si O O Si O O O O Si Si Si O O Si O Si O O O O O O O Si Si Si O Si O Si Si O Si O O O O Si O Si Si O O O O O O Si O O Hf O O Hf Hf Hf Hf O Hf O O Hf O Hf Hf Hf Hf O Hf O O O Hf O O Hf Hf O O O O O O O O O O O Hf Hf O O O O O Hf O Hf Hf O Hf Hf O O O Hf O O O O O O O Hf O O O O O O O Zr O O O O Zr O O Zr P O O O O O Zr P Zr Zr O O O O O O", "tags": "0111001110100100101001000110011000001110001100011101000001111011111110112112122221121222211112211221122221221212112122212112111222211211111212111111111111111111111111111", "positions_angstrom": [[3.092, 1.121, 7.836], [0.279, 8.783, 11.64], [5.388, 5.566, 9.912], [6.018, 8.6, 11.142], [2.183, 6.984, 6.045], [3.866, 6.94, 8.086], [1.667, 2.155, 9.868], [10.318, 7.772, 10.461], [3.185, 0.882, 11.6], [9.058, 6.115, 8.754], [2.998, 9.834, 10.964], [5.565, 9.463, 7.678], [1.804, 0.98, 8.802], [1.441, 5.899, 12.668], [3.583, 2.873, 6.022], [0.832, 9.074, 6.683], [9.421, 2.315, 10.556], [8.568, 6.41, 7.244], [2.196, 10.086, 9.571], [7.041, 9.083, 8.239], [3.903, 4.361, 8.319], [1.851, 7.472, 14.686], [1.005, 6.893, 8.356], [4.42, 4.039, 6.805], [9.868, 6.897, 6.354], [6.523, 7.082, 11.505], [1.806, 5.122, 11.313], [9.535, 0.22, 5.675], [8.294, 2.97, 8.305], [10.041, 10.201, 11.338], [4.408, 8.988, 10.874], [8.001, 0.454, 6.208], [0.483, 0.132, 6.41], [3.167, 1.306, 6.231], [6.786, 10.088, 5.47], [8.024, 4.979, 6.621], [6.2, 3.766, 13.797], [7.674, 4.503, 10.508], [9.789, 6.17, 16.303], [7.524, 7.674, 7.486], [7.779, 2.079, 6.029], [0.487, 0.898, 7.857], [6.911, 8.998, 9.833], [10.196, 5.998, 14.705], [7.997, 10.326, 7.737], [5.934, 3.531, 7.012], [3.774, 6.914, 6.441], [8.053, 2.982, 9.944], [2.076, 2.114, 11.44], [1.902, 8.979, 11.804], [7.532, 3.424, 6.953], [6.111, 4.768, 12.521], [3.947, 5.738, 9.192], [5.308, 9.598, 6.081], [4.627, 8.132, 5.729], [0.841, 7.464, 6.833], [4.285, 0.281, 5.663], [6.884, 1.972, 10.515], [6.416, 9.589, 12.359], [10.361, 8.043, 13.025], [9.826, 1.275, 11.754], [4.343, 5.45, 5.977], [10.451, 6.47, 9.514], [6.463, 5.466, 11.107], [0.47, 5.176, 10.362], [2.44, 3.668, 11.728], [0.767, 1.755, 12.333], [2.904, 5.903, 10.407], [8.593, 1.3, 12.795], [1.712, 0.873, 5.598], [0.691, 6.839, 13.761], [0.721, 6.062, 17.164], [3.744, 3.155, 22.523], [6.611, 8.266, 19.169], [6.62, 6.463, 15.03], [8.944, 8.401, 24.478], [1.485, 8.673, 19.192], [10.241, 3.15, 24.106], [2.33, 8.403, 23.005], [4.993, 3.151, 24.107], [6.465, 10.151, 22.716], [6.551, 1.465, 18.93], [7.894, 8.481, 20.868], [8.993, 6.65, 22.52], [9.201, 10.236, 20.367], [8.944, 1.403, 24.478], [10.241, 6.65, 24.106], [10.242, 10.15, 24.107], [7.578, 1.401, 23.002], [1.657, 4.752, 18.503], [2.592, 8.332, 20.908], [4.034, 3.183, 20.439], [5.64, 2.327, 13.317], [8.993, 10.15, 22.52], [3.695, 8.404, 24.481], [6.584, 4.98, 19.187], [10.36, 8.281, 20.28], [3.695, 4.907, 24.482], [2.329, 4.904, 23.006], [3.941, 6.656, 20.355], [4.739, 0.846, 17.588], [0.885, 4.901, 24.528], [3.695, 1.404, 24.48], [8.945, 4.902, 24.478], [1.216, 6.653, 22.717], [5.373, 6.61, 18.921], [8.995, 3.151, 22.519], [6.138, 8.4, 24.526], [7.857, 1.312, 20.647], [6.466, 3.15, 22.717], [10.389, 1.531, 20.704], [4.992, 10.15, 24.107], [1.437, 1.445, 19.353], [5.165, 1.516, 20.587], [6.137, 1.4, 24.528], [7.581, 3.545, 14.577], [1.216, 3.151, 22.718], [1.216, 10.153, 22.718], [7.579, 4.901, 23.002], [7.912, 4.848, 20.87], [2.328, 1.402, 23.006], [9.195, 6.639, 20.471], [8.26, 9.923, 18.552], [7.578, 8.401, 23.003], [4.223, 10.174, 20.496], [5.101, 8.312, 20.686], [5.891, 10.116, 19.34], [3.744, 10.152, 22.522], [4.992, 6.65, 24.106], [6.465, 6.65, 22.715], [3.744, 6.654, 22.522], [7.925, 6.592, 18.962], [2.751, 10.246, 19.11], [0.887, 8.401, 24.53], [0.42, 3.126, 18.737], [5.181, 4.91, 20.711], [9.388, 3.296, 20.27], [6.63, 2.18, 16.911], [2.618, 4.88, 20.444], [0.887, 1.4, 24.53], [0.212, 10.375, 18.898], [6.137, 4.9, 24.528], [2.621, 1.515, 20.966], [10.418, 5.14, 20.06], [8.358, 2.957, 16.399], [2.95, 2.73, 18.718], [5.073, 4.431, 14.887], [3.477, 9.513, 16.332], [5.974, 4.916, 17.022], [2.568, 7.639, 16.455], [0.991, 8.764, 17.168], [3.8, 1.518, 15.574], [9.603, 9.865, 16.953], [5.529, 5.707, 15.771], [2.627, 7.0, 18.638], [5.404, 3.247, 18.838], [8.987, 4.835, 16.725], [3.024, 4.472, 17.045], [4.347, 6.63, 15.987], [7.024, 8.552, 15.462], [4.433, 0.222, 16.18], [6.724, 1.079, 12.283], [4.392, 3.02, 16.968], [5.618, 10.218, 15.338], [8.025, 3.22, 18.79], [8.455, 9.843, 15.344], [9.037, 7.616, 16.462], [9.594, 1.38, 16.671], [6.393, 8.419, 17.197]]}, "structure_after_r2SCAN": {"cell_angstrom": [10.5, 10.5, 30.0], "elements": "O Si O Si O O O O O O Si O Si O O O O Si O Si O O O Si O O Si O O O O Si Si Si O O Si O Si O O O O O O O Si Si Si O Si O Si Si O Si O O O O Si O Si Si O O O O O O Si O O Hf O O Hf Hf Hf Hf O Hf O O Hf O Hf Hf Hf Hf O Hf O O O Hf O O Hf Hf O O O O O O O O O O O Hf Hf O O O O O Hf O Hf Hf O Hf Hf O O O Hf O O O O O O O Hf O O O O O O O Zr O O O O Zr O O Zr P O O O O O Zr P Zr Zr O O O O O O", "tags": "0111001110100100101001000110011000001110001100011101000001111011111110112112122221121222211112211221122221221212112122212112111222211211111212111111111111111111111111111", "positions_angstrom": [[3.092, 1.121, 7.836], [0.238, 8.873, 11.543], [5.426, 5.655, 9.824], [6.04, 8.668, 11.16], [2.183, 6.984, 6.045], [3.866, 6.94, 8.086], [1.658, 2.155, 9.872], [10.298, 7.855, 10.367], [3.166, 0.917, 11.618], [9.058, 6.115, 8.754], [2.996, 9.872, 10.98], [5.565, 9.463, 7.678], [1.804, 0.98, 8.802], [1.408, 5.983, 12.643], [3.583, 2.873, 6.022], [0.832, 9.074, 6.683], [9.425, 2.412, 10.554], [8.568, 6.41, 7.244], [2.222, 10.099, 9.568], [7.041, 9.083, 8.239], [3.903, 4.361, 8.319], [1.734, 7.687, 14.552], [1.005, 6.893, 8.356], [4.42, 4.039, 6.805], [9.868, 6.897, 6.354], [6.562, 7.149, 11.457], [1.787, 5.159, 11.32], [9.535, 0.22, 5.675], [8.294, 2.97, 8.305], [10.013, 10.292, 11.233], [4.423, 9.054, 10.926], [8.001, 0.454, 6.208], [0.483, 0.132, 6.41], [3.167, 1.306, 6.231], [6.786, 10.088, 5.47], [8.024, 4.979, 6.621], [6.143, 3.963, 13.726], [7.675, 4.558, 10.484], [9.66, 6.508, 16.161], [7.524, 7.674, 7.486], [7.779, 2.079, 6.029], [0.487, 0.898, 7.857], [6.905, 9.076, 9.838], [10.079, 6.175, 14.597], [7.997, 10.326, 7.737], [5.934, 3.531, 7.012], [3.774, 6.914, 6.441], [8.042, 3.03, 9.945], [2.048, 2.141, 11.453], [1.859, 9.029, 11.777], [7.532, 3.424, 6.953], [5.993, 4.874, 12.408], [3.947, 5.738, 9.192], [5.308, 9.598, 6.081], [4.627, 8.132, 5.729], [0.841, 7.464, 6.833], [4.285, 0.281, 5.663], [6.882, 2.029, 10.561], [6.448, 9.622, 12.418], [10.251, 8.134, 12.897], [9.799, 1.341, 11.725], [4.343, 5.45, 5.977], [10.441, 6.5, 9.504], [6.473, 5.55, 11.035], [0.457, 5.223, 10.369], [2.389, 3.698, 11.749], [0.737, 1.78, 12.339], [2.927, 5.889, 10.422], [8.574, 1.369, 12.775], [1.712, 0.873, 5.598], [0.605, 6.969, 13.655], [0.612, 6.434, 16.997], [3.598, 3.565, 22.328], [6.453, 8.657, 18.952], [6.507, 6.792, 14.816], [8.798, 8.812, 24.282], [1.333, 9.068, 19.0], [10.095, 3.56, 23.91], [2.184, 8.813, 22.81], [4.847, 3.561, 23.912], [6.319, 10.561, 22.52], [6.388, 1.829, 18.744], [7.74, 8.885, 20.666], [8.847, 7.06, 22.325], [9.034, 10.63, 20.17], [8.798, 1.814, 24.282], [10.095, 7.06, 23.91], [10.096, 10.56, 23.911], [7.432, 1.811, 22.807], [1.517, 5.137, 18.343], [2.459, 8.755, 20.712], [3.876, 3.562, 20.236], [5.639, 2.481, 13.334], [8.847, 10.56, 22.325], [3.549, 8.814, 24.286], [6.431, 5.37, 18.982], [10.212, 8.672, 20.092], [3.549, 5.318, 24.286], [2.183, 5.314, 22.811], [3.803, 7.045, 20.168], [4.607, 1.214, 17.359], [0.739, 5.311, 24.333], [3.549, 1.814, 24.285], [8.799, 5.313, 24.283], [1.07, 7.063, 22.522], [5.216, 7.0, 18.722], [8.849, 3.561, 22.324], [5.992, 8.81, 24.33], [7.682, 1.689, 20.473], [6.32, 3.56, 22.522], [10.22, 1.926, 20.502], [4.846, 10.56, 23.912], [1.265, 1.833, 19.152], [4.996, 1.891, 20.391], [5.991, 1.811, 24.333], [7.554, 3.866, 14.465], [1.07, 3.561, 22.523], [1.07, 10.563, 22.522], [7.433, 5.311, 22.807], [7.769, 5.254, 20.674], [2.182, 1.812, 22.811], [9.036, 7.046, 20.275], [8.092, 10.328, 18.364], [7.432, 8.812, 22.807], [4.06, 10.54, 20.304], [4.964, 8.689, 20.505], [5.701, 10.489, 19.13], [3.598, 10.562, 22.327], [4.846, 7.06, 23.911], [6.319, 7.061, 22.52], [3.598, 7.064, 22.326], [7.768, 6.992, 18.77], [2.594, 10.645, 18.919], [0.741, 8.811, 24.334], [0.256, 3.533, 18.559], [5.034, 5.294, 20.507], [9.246, 3.708, 20.086], [6.511, 2.554, 16.735], [2.469, 5.263, 20.277], [0.741, 1.81, 24.334], [0.054, 10.746, 18.712], [5.991, 5.31, 24.332], [2.441, 1.938, 20.768], [10.274, 5.56, 19.871], [8.277, 3.312, 16.309], [2.786, 3.102, 18.512], [5.002, 4.694, 14.771], [3.325, 9.842, 16.18], [5.881, 5.32, 16.86], [2.433, 7.93, 16.309], [0.867, 9.118, 16.984], [3.56, 1.862, 15.398], [9.448, 10.189, 16.752], [5.429, 6.047, 15.582], [2.478, 7.368, 18.48], [5.241, 3.626, 18.637], [8.847, 5.214, 16.665], [2.914, 4.884, 16.889], [4.236, 6.96, 15.754], [6.795, 8.931, 15.197], [4.233, 0.572, 15.978], [6.694, 1.167, 12.342], [4.229, 3.383, 16.771], [5.384, 10.577, 15.074], [7.878, 3.579, 18.623], [8.236, 10.197, 15.18], [8.953, 7.97, 16.26], [9.483, 1.706, 16.508], [6.253, 8.798, 16.969]]}, "run_times": ["melt and quench of 2 cells with the learned potential PET-MAD, 64 runs (169 atoms): 2,249 to 5,240 s each on 4 vCPUs (AMD EPYC, Intel Xeon).", "r²SCAN relaxation, 126 runs (169 atoms): 118 to 813 s each on 16 vCPUs (AMD EPYC, Intel Xeon).", "HSE06 single point, 3 runs (169 atoms): 500 to 731 s each on 16 vCPUs (AMD EPYC)."]}